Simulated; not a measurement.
{"material": "amorphous HfSiO₄", "defect": "Ti in place of Hf", "method": "These results are calculated by density functional theory, in the hybrid HSE06 unless a key names another functional. The film is modelled by 6 periodic cells, with no surface, which were chosen from 8 for a low energy, a wide gap and few dangling bonds. First the learned potential PET-MAD-S 1.6 quenched them from the melt at about 70 K/ps, with springs to keep hot anions from pairing. r²SCAN then aged each by keeping whichever of over 100 local disturbances lowered it, and r²SCAN+rVV10 relaxed it to zero stress. Plain r²SCAN then relaxed its atoms once more. Each site is a random Hf atom of a cell. The film only relaxes about the defect, and isn't melted or annealed with it, so an impurity that was there during growth may be bonded otherwise. Our plane-wave PAW DFT code relaxed each charge at fixed volume and spin, first in r²SCAN (500 eV) from distorted starts and from the neighbouring charges' structures, and then in HSE06 (450 eV) from the best of those, at Γ. Spin–orbit coupling and zero-point motion are left out. Charged cells have Kumagai and Oba's correction, and vertical levels that of Gake et al., both in our own code, with the film's dielectric constants from perturbation theory in r²SCAN, at Γ in one to three of its cells.", "known_error": "In our tests, mostly on vacancies, H and main-group guests in oxides and nitrides, a site's thermodynamic level in HSE06 moved by 0.05 eV in VASP at the same structures (root mean square), by 0.2 in a cell four times as large, and by 0.2 with 60% more starts, which moved a mean of six sites by 0.1. Most hardly moved, and a few by 1 eV or more. Those starts moved HSE06's vertical levels by 0.4 eV, and formation energies in both HSE06 and r²SCAN by 0.2, apart from two sites in Si₃N₄. Where we compared them, HSE06's gaps of such cells lay from about 1.5 eV under measured ones (SiO₂ and AlN) to about 1 over (Nb₂O₅), so whether a level near an edge is in a real film's gap isn't settled.", "check_against_measurements": "In HSE06, eleven vertical levels in amorphous oxides were 0.9 eV from measured absorption, photoemission and detrapping energies (root mean square), which misses our bar of 0.6, though an absorption also has the attraction that these leave out. The error in a change was 1.2 eV, against 2.1 for predicting none. HSE06's thermodynamic levels in two silicate glasses failed against redox potentials in melts: under 80% of pairs were in order, and changes were worse than predicting none. A melt compensates each charge and these cells don't, and the errors follow the defect's charge, by about 1 eV for each unit.", "definitions": "A level is the Fermi level at which two relaxed charges are equal in energy, whatever barrier lies between them. A vertical level keeps the atoms of its first charge, and has no attraction between electron and hole. Each method's edges are its own highest filled and lowest empty levels of the same cell with nothing added. They can be tail states, and they and the film's own traps can lie on the miscoordinated atoms that a fast quench leaves. U is the level at which a charge gains an electron less that at which it loses one. It is given only at sites where every carrier is on or beside the defect, and the spin on the Ti changes in both steps with no bond between anions made or broken, so its mean needn't be the difference of the mean levels. A carrier counts as spread if under about half of it lies in a sphere of 15 atoms' volume. So small a cell can't hold a shallow, hydrogen-like state. A state with no unpaired electron is spin-restricted. Each method has its own state of each charge, which is the lowest that it found, except that one with a spread carrier has to be 0.7 eV lower to count, and one with a carrier trapped elsewhere 0.5 eV. Charges that weren't tried can be lower, as the film itself can trap further carriers. A bond is any contact within 0.45 Å of the covalent radii's sum that no third atom bridges at over 80°. Formation energies have the Fermi level at the method's own valence edge, and exchange atoms with ω-Ti and hcp Hf. They leave out what the glass itself gained, where undoing the defect shows a gain. If the Ti held all the change, its formal valence would be the charge plus 4.", "charges_tried": ["+1", "0", "−1", "−2"], "sites": 6, "levels": [{"charges": "+1/0", "above_valence_edge_in_hse06_ev": {"mean": 0.6, "standard_deviation": 0.11, "sites": 6}, "below_conduction_edge_in_hse06_ev": {"mean": 5.34, "standard_deviation": 0.17, "sites": 6}, "above_valence_edge_by_site_in_hse06_ev": [0.74, 0.61, 0.47, 0.49, 0.57, 0.73], "above_valence_edge_where_all_carriers_are_on_or_beside_the_defect_in_hse06_ev": {"mean": 0.58, "standard_deviation": 0.12, "sites": 4}, "above_valence_edge_in_r2scan_ev": {"mean": -0.07, "standard_deviation": 0.12, "sites": 6}, "notes_on_hse06": ["At 4 of the 6 sites the spin changes on the atoms beside the Ti, and hardly on the Ti itself.", "At 2 of the 6 sites a carrier lies mainly on the film's atoms beyond the defect's first neighbours at charge +1, in a trap that the film has anyway or that the defect made."]}, {"charges": "0/−1", "above_valence_edge_in_hse06_ev": {"mean": 3.81, "standard_deviation": 0.31, "sites": 6}, "below_conduction_edge_in_hse06_ev": {"mean": 2.13, "standard_deviation": 0.33, "sites": 6}, "above_valence_edge_by_site_in_hse06_ev": [3.63, 4.15, 3.5, 3.72, 3.61, 4.23], "above_valence_edge_in_r2scan_ev": {"mean": 3.31, "standard_deviation": 0.26, "sites": 6}}, {"charges": "−1/−2", "above_valence_edge_in_hse06_ev": {"mean": 5.59, "standard_deviation": 0.24, "sites": 6}, "below_conduction_edge_in_hse06_ev": {"mean": 0.35, "standard_deviation": 0.26, "sites": 6}, "above_valence_edge_by_site_in_hse06_ev": [5.61, 5.97, 5.34, 5.36, 5.51, 5.75], "above_valence_edge_in_r2scan_ev": {"mean": 4.66, "standard_deviation": 0.16, "sites": 6}}], "vertical_levels": [{"from_charge": "+1", "to_charge": "0", "above_valence_edge_in_hse06_ev": {"mean": 2.57, "standard_deviation": 0.35, "sites": 4}, "below_conduction_edge_in_hse06_ev": {"mean": 3.39, "standard_deviation": 0.4, "sites": 4}, "above_valence_edge_by_site_in_hse06_ev": [3.07, 2.29, 2.55, 2.37, null, null], "notes_on_hse06": ["At 2 of the 6 sites there is no value, as a carrier lay away from the defect, the orbital nearest the gap wasn't the defect's, the changed state wasn't found on it, or a calculation failed. The mean leaves such sites out."]}, {"from_charge": "0", "to_charge": "−1", "above_valence_edge_in_hse06_ev": {"mean": 5.16, "standard_deviation": 0.38, "sites": 6}, "below_conduction_edge_in_hse06_ev": {"mean": 0.77, "standard_deviation": 0.39, "sites": 6}, "above_valence_edge_by_site_in_hse06_ev": [4.85, 5.62, 4.98, 4.94, 4.92, 5.68]}, {"from_charge": "−1", "to_charge": "0", "above_valence_edge_in_hse06_ev": {"mean": 2.43, "standard_deviation": 0.31, "sites": 6}, "below_conduction_edge_in_hse06_ev": {"mean": 3.51, "standard_deviation": 0.36, "sites": 6}, "above_valence_edge_by_site_in_hse06_ev": [2.49, 2.6, 1.87, 2.51, 2.33, 2.78]}, {"from_charge": "−1", "to_charge": "−2", "above_valence_edge_in_hse06_ev": {"mean": 6.51, "standard_deviation": 0.12, "sites": 3}, "below_conduction_edge_in_hse06_ev": {"mean": -0.56, "standard_deviation": 0.2, "sites": 3}, "above_valence_edge_by_site_in_hse06_ev": [6.63, null, 6.39, 6.53, null, null], "notes_on_hse06": ["At 3 of the 6 sites it lies within the conduction band.", "At 3 of the 6 sites there is no value, as a carrier lay away from the defect, the orbital nearest the gap wasn't the defect's, the changed state wasn't found on it, or a calculation failed. The mean leaves such sites out."]}, {"from_charge": "−2", "to_charge": "−1", "above_valence_edge_in_hse06_ev": {"mean": 4.35, "standard_deviation": 0.26, "sites": 6}, "below_conduction_edge_in_hse06_ev": {"mean": 1.59, "standard_deviation": 0.28, "sites": 6}, "above_valence_edge_by_site_in_hse06_ev": [4.52, 4.74, 4.1, 4.19, 4.1, 4.46]}], "u_by_charge_in_hse06_ev": {"−1": {"mean": 1.78, "standard_deviation": 0.17, "sites": 6}}, "states_in_hse06": [{"charge": "+1", "sites_by_where_its_carriers_lie": {"on or beside the defect": 4, "some trapped elsewhere in the film": 2}, "sites_where_it_is_the_lowest_of_the_charges_tried_somewhere_in_the_gap": 6, "sites_by_unpaired_electrons": {"1": 6}, "sites_by_element_with_most_spin": {"O": 6}, "the_guests_spin_and_bonds_are_of": "the 4 of these sites with no carrier elsewhere", "spin_on_the_added_Ti_where_the_state_has_unpaired_electrons": {"mean": -0.01, "standard_deviation": 0.01, "sites": 4}, "bonds_of_the_added_Ti": {"O": {"mean_number": 6.0, "mean_length_angstrom": 2.0}}, "formation_energy_in_r2scan_ev": {"mean": 1.49, "standard_deviation": 0.55, "sites": 6}}, {"charge": "0", "sites_where_it_is_the_lowest_of_the_charges_tried_somewhere_in_the_gap": 6, "sites_by_unpaired_electrons": {"0": 6}, "bonds_of_the_added_Ti": {"O": {"mean_number": 6.0, "mean_length_angstrom": 2.0}}, "formation_energy_in_r2scan_ev": {"mean": 1.43, "standard_deviation": 0.45, "sites": 6}}, {"charge": "−1", "sites_by_where_its_carriers_lie": {"on or beside the defect": 6}, "sites_where_it_is_the_lowest_of_the_charges_tried_somewhere_in_the_gap": 6, "sites_by_unpaired_electrons": {"1": 6}, "sites_by_element_with_most_spin": {"Ti": 6}, "spin_on_the_added_Ti_where_the_state_has_unpaired_electrons": {"mean": 0.89, "standard_deviation": 0.03, "sites": 6}, "bonds_of_the_added_Ti": {"O": {"mean_number": 5.8, "mean_length_angstrom": 2.08}}, "formation_energy_in_r2scan_ev": {"mean": 4.74, "standard_deviation": 0.34, "sites": 6}}, {"charge": "−2", "sites_by_where_its_carriers_lie": {"on or beside the defect": 6}, "sites_where_it_is_the_lowest_of_the_charges_tried_somewhere_in_the_gap": 6, "sites_by_unpaired_electrons": {"2": 5, "0": 1}, "sites_by_element_with_most_spin": {"Ti": 5}, "spin_on_the_added_Ti_where_the_state_has_unpaired_electrons": {"mean": 1.64, "standard_deviation": 0.03, "sites": 5}, "bonds_of_the_added_Ti": {"O": {"mean_number": 5.8, "mean_length_angstrom": 2.17}}, "formation_energy_in_r2scan_ev": {"mean": 9.39, "standard_deviation": 0.35, "sites": 6}}], "film": {"cells": 6, "atoms_in_a_cell": {"Hf": 18, "O": 72, "Si": 18}, "atoms_of_all_its_cells_by_number_of_bonds_in_r2scan": {"Hf": {"5": 20, "6": 59, "7": 25, "8": 4}, "O": {"2": 219, "3": 196, "4": 17}, "Si": {"4": 107, "5": 1}}, "density_in_r2scan_rvv10_g_per_cm3": 5.42, "static_dielectric_constant_in_r2scan": 9.19, "electronic_dielectric_constant_in_r2scan": 3.09, "gap_in_hse06_ev": 5.94, "gap_in_r2scan_ev": 4.77, "cells_found_to_trap_one_hole_stably_with_nothing_added_in_hse06": "6 of 6", "level_of_that_hole_above_valence_edge_in_hse06_ev": {"mean": 0.82, "standard_deviation": 0.19, "sites": 6}, "cells_found_to_trap_one_electron_stably_with_nothing_added_in_hse06": "6 of 6", "level_of_that_electron_above_valence_edge_in_hse06_ev": {"mean": 5.36, "standard_deviation": 0.13, "sites": 6}}, "run_times": ["a batch of r²SCAN relaxations in our DFT code, 101 runs (108 atoms): 13 to 822 s each on 16 vCPUs (AMD EPYC).", "a batch of HSE06 relaxations in our DFT code, 39 runs (108 atoms): 45 to 1,801 s each on 16 vCPUs (AMD EPYC).", "a batch of HSE06 single points in our DFT code, 6 runs (108 atoms): 268 to 566 s each on 16 vCPUs (AMD EPYC)."]}